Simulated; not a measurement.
{"material": "amorphous SiO₂/largely crystalline HfO₂ with an oxide layer of 50% Dy and 50% Gd", "family": "dipole layers between amorphous silica and largely crystalline hafnia", "design": {"dopant": "Dy", "codopant": "Gd", "share": 50}, "added_cations_1e14_per_cm2": {"Dy": 3.63, "Gd": 3.63}, "method": "Learned potentials made this structure. NEP89 quenched the two films, and PET-MAD relaxed them, and then, with every mass set to 25 u, melted the middle of the stack at 5000 K, held it at 3200 K for 4.5 ps, cooled it to 1400 K in 9 ps and then to 100 K, and relaxed it. r²SCAN in VASP at 420 eV (PAW, Γ point, dipole correction) then relaxed it for up to 12 steps, towards 0.12 eV/Å. Atoms tagged 0 stayed where the potentials put them, and those tagged 2 moved as one body. A threshold shift is the vacuum step of a blank, which is the same stack with a layer of HfO₂, less this stack's. The learned potential is poor for open 4f shells, so it melted Y in place of Dy, and only the DFT relaxation tells the two apart. There Dy is trivalent, with its 4f electrons held in the core, so their levels are left out of the gap. The learned potential is poor for open 4f shells, so it melted Y in place of Gd, and only the DFT relaxation tells the two apart. There Gd is trivalent, with its 4f electrons held in the core, so their levels are left out of the gap. Our DFT code has no PAW file of Eu, Gd or Yb with 4f in the core, so VASP calculated these cells. The undoped ones are our DFT code's.", "check_against_measurements": "This method missed its check: for six elements, differences between mean shifts were 0.32 V off, where 0.25 was allowed and predicting no change gives 0.44. That supports a large change's direction, and not its size. The other quantities are unchecked. Measured with Dy alone, in other stacks: about −0.25 V from a 1 nm cap, of which an unknown share reached the interface (Van Elshocht et al., Journal of Vacuum Science and Technology B 27, 209, 2009). Measured with Gd alone, in other stacks: about −0.35 V from a cap of unknown dose, though +0.11 V without the gate's silicon overlayer (Caraveo-Frescas et al., Applied Physics Letters, 2012).", "limits": "There is no silicon channel, gate metal or fixed charge, and the layer was put at the interface by hand. The potentials have no explicit long-range electrostatics. PET-MAD's energies favour large dipoles more than r²SCAN's do, so it probably exaggerates differences between layers. The slab's free faces can set its gap. The melt's height is fixed by an assumed volume for each oxide, which the added thickness mostly repeats.", "note": "This is one small glass. Its step scatters from glass to glass by 0.6 to 1.2 V, depending on the layer, so only the mean of many is a prediction. A state's shares are of its weight inside VASP's PAW spheres, and another division would give other shares.", "caution": "Some of these results are doubtful; see the notes after them.", "zero_of_the_shifts": "The blank only adds HfO₂ to HfO₂, which should shift nothing, yet its vacuum step lies 0.26 ± 0.05 V from that of the stack with no layer, for an unknown cause. So the zero of these shifts is unsure by about that much, and those from the blank were mostly more negative than the measured ones.", "threshold_shift_of_all_cells_V": {"mean": -0.397, "standard_error": 0.07, "cells": 128, "mean_from_the_stack_with_no_layer": -0.133}, "r2SCAN": {"vacuum_step_hafnia_less_silica_eV": -1.424, "slab_gap_eV": 4.174, "highest_filled_state_shares": {"Si": 0.0, "O": 0.95, "Hf": 0.05, "Gd": 0.0, "Dy": 0.0}, "lowest_empty_state_shares": {"Si": 0.01, "O": 0.25, "Hf": 0.38, "Gd": 0.28, "Dy": 0.07}, "threshold_shift_V": -0.881, "largest_force_left_eV_per_angstrom": 0.053, "dopants": {"Dy": {"effective_coordination_number": 5.31, "oxygen_bond_angstrom": 2.237, "share_of_its_oxygens_on_Si": 0.59, "share_of_its_oxygens_on_Hf": 0.45}, "Gd": {"effective_coordination_number": 5.43, "oxygen_bond_angstrom": 2.28, "share_of_its_oxygens_on_Si": 0.6, "share_of_its_oxygens_on_Hf": 0.5}}, "Si_O_Si_bridges": 39, "oxygens_on_one_Si": 18, "O_O_bonds": 0}, "structure_from_the_learned_potentials": {"cell_angstrom": [10.5, 10.5, 29.0], "elements": "Si O Si Si Si O O Si O O Si O O O O O Si O Si O O O O Si O Si Si O O O O Si O O O Si Si Si O O O Si Si Si Si O Si O O O O O O Si O O Si O O O O O O O O O Si O O Si O O Hf Hf O O O O Hf O Hf O O O O O O O Hf O O O O Hf Hf O O O Hf Hf O O Hf Hf O O O Hf O O O O O O O Hf Hf O Hf O O O O O O O O Hf O Hf O Hf Hf O O Hf O Hf O Hf O Hf Hf O Gd O Dy Dy O O O Gd O O O O Gd O Dy O O O Gd Dy", "tags": "00010100000110000111010101100011010000111011011010101100001101001110101121222121112211121121222212212221221122112221221111221112121121122122111111111111111111111111", "positions_angstrom": [[4.517, 4.554, 6.062], [3.075, 4.313, 6.756], [4.161, 9.939, 6.08], [7.593, 0.191, 12.621], [8.043, 7.101, 6.145], [3.99, 0.432, 10.171], [4.951, 3.144, 5.406], [3.866, 0.668, 8.56], [1.1, 3.578, 8.423], [8.564, 9.489, 8.511], [5.426, 1.963, 6.423], [0.298, 5.108, 12.411], [1.289, 0.172, 17.993], [9.339, 2.092, 8.151], [1.422, 2.11, 6.315], [8.844, 5.83, 5.549], [1.598, 0.598, 6.896], [7.298, 9.203, 13.33], [3.247, 10.269, 11.494], [8.143, 0.11, 11.117], [9.036, 8.365, 6.207], [5.305, 10.389, 14.614], [6.899, 2.22, 6.989], [9.777, 3.894, 11.963], [2.257, 0.732, 8.374], [6.718, 6.958, 10.636], [8.411, 9.324, 10.1], [7.51, 6.721, 7.643], [4.508, 1.939, 7.777], [8.569, 0.456, 6.254], [0.998, 7.578, 12.222], [0.408, 9.064, 11.836], [5.689, 4.797, 7.169], [1.956, 6.421, 14.211], [2.621, 10.382, 5.86], [6.006, 6.187, 7.942], [9.541, 4.578, 6.264], [8.461, 1.982, 6.77], [2.593, 3.366, 14.125], [5.867, 6.123, 9.528], [9.856, 8.806, 10.622], [9.264, 9.726, 7.044], [4.916, 1.049, 13.538], [0.609, 6.417, 13.303], [1.624, 3.633, 6.87], [3.557, 0.864, 12.723], [1.598, 10.208, 16.469], [5.227, 0.574, 5.608], [5.793, 6.802, 11.975], [0.638, 4.596, 6.005], [5.059, 2.514, 14.299], [5.017, 7.252, 7.221], [1.627, 10.047, 11.356], [6.354, 9.151, 14.742], [9.304, 4.631, 7.898], [4.519, 5.859, 5.072], [5.155, 7.275, 5.594], [0.322, 10.137, 7.088], [8.144, 6.447, 11.152], [8.312, 0.968, 13.861], [6.736, 7.377, 5.21], [6.223, 1.125, 12.533], [4.384, 8.617, 5.173], [4.37, 9.854, 7.719], [3.137, 9.84, 16.43], [9.759, 3.646, 10.358], [4.0, 3.829, 14.636], [8.979, 3.137, 5.748], [7.263, 5.216, 15.096], [10.008, 3.449, 8.783], [3.882, 8.897, 11.993], [10.27, 2.617, 12.776], [3.76, 2.837, 22.408], [2.108, 6.492, 19.812], [9.003, 1.426, 21.923], [3.762, 1.464, 23.883], [2.013, 3.954, 22.106], [3.736, 2.41, 20.246], [0.261, 2.84, 22.404], [7.338, 2.55, 20.339], [5.372, 1.026, 19.721], [8.802, 5.127, 17.907], [5.509, 1.426, 21.922], [3.758, 6.724, 23.854], [4.679, 5.152, 13.991], [0.19, 7.793, 20.283], [7.407, 9.204, 15.972], [2.015, 9.211, 22.094], [5.564, 6.425, 19.776], [5.703, 2.441, 18.343], [7.261, 4.285, 23.927], [0.184, 5.304, 19.896], [3.757, 4.282, 23.928], [0.264, 8.094, 22.374], [5.509, 5.432, 23.492], [9.009, 3.952, 22.112], [9.78, 6.532, 14.361], [3.766, 9.52, 23.912], [9.013, 0.17, 23.5], [0.111, 9.095, 18.687], [5.508, 3.952, 22.116], [0.263, 4.285, 23.921], [7.263, 8.091, 22.379], [7.277, 3.73, 18.75], [0.26, 6.724, 23.846], [5.506, 6.679, 21.9], [5.57, 10.136, 18.11], [8.989, 6.46, 19.794], [5.518, 9.209, 22.097], [2.013, 6.684, 21.896], [7.242, 0.048, 19.939], [0.571, 8.862, 16.355], [7.258, 1.466, 23.884], [0.265, 9.522, 23.912], [0.262, 1.466, 23.874], [9.002, 1.189, 19.8], [3.765, 8.092, 22.376], [7.258, 6.725, 23.855], [9.116, 5.093, 15.933], [3.834, 5.338, 19.986], [7.335, 5.262, 20.103], [5.772, 7.632, 18.069], [9.005, 6.681, 21.897], [7.267, 9.521, 23.918], [5.766, 5.048, 18.155], [3.689, 7.242, 16.634], [3.895, 7.834, 20.058], [2.012, 5.432, 23.485], [3.546, 10.474, 19.482], [7.258, 2.838, 22.409], [0.262, 2.596, 20.235], [7.311, 9.127, 18.444], [9.01, 5.432, 23.487], [0.192, 0.014, 20.16], [7.276, 7.857, 20.181], [5.516, 0.17, 23.501], [2.016, 1.428, 21.921], [0.319, 3.86, 18.504], [9.013, 9.209, 22.095], [2.016, 0.17, 23.498], [8.986, 3.22, 15.421], [1.946, 1.231, 19.758], [3.963, 8.847, 18.082], [0.525, 4.584, 16.252], [5.406, 6.048, 16.21], [1.899, 2.638, 18.251], [3.969, 7.122, 13.122], [7.608, 6.439, 13.191], [9.036, 2.663, 18.354], [4.109, 4.152, 16.219], [0.843, 0.709, 15.435], [1.704, 6.678, 16.441], [5.666, 7.7, 14.596], [1.98, 5.28, 18.181], [1.898, 7.977, 18.4], [7.007, 8.506, 10.214], [7.395, 2.995, 14.028], [9.043, 7.77, 18.228], [3.81, 3.789, 18.411], [8.282, 4.27, 12.591], [8.996, 10.326, 18.121], [10.152, 9.531, 13.168], [9.452, 9.911, 15.085], [0.681, 2.758, 14.679]]}, "structure_after_r2SCAN": {"cell_angstrom": [10.5, 10.5, 29.0], "elements": "Si O Si Si Si O O Si O O Si O O O O O Si O Si O O O O Si O Si Si O O O O Si O O O Si Si Si O O O Si Si Si Si O Si O O O O O O Si O O Si O O O O O O O O O Si O O Si O O Hf Hf O O O O Hf O Hf O O O O O O O Hf O O O O Hf Hf O O O Hf Hf O O Hf Hf O O O Hf O O O O O O O Hf Hf O Hf O O O O O O O O Hf O Hf O Hf Hf O O Hf O Hf O Hf O Hf Hf O Gd O Dy Dy O O O Gd O O O O Gd O Dy O O O Gd Dy", "tags": "00010100000110000111010101100011010000111011011010101100001101001110101121222121112211121121222212212221221122112221221111221112121121122122111111111111111111111111", "positions_angstrom": [[4.517, 4.554, 6.062], [3.075, 4.313, 6.756], [4.161, 9.939, 6.08], [7.826, -0.009, 12.658], [8.043, 7.101, 6.145], [4.035, 0.368, 10.156], [4.951, 3.144, 5.406], [3.866, 0.668, 8.56], [1.1, 3.578, 8.423], [8.564, 9.489, 8.511], [5.426, 1.963, 6.423], [0.53, 4.874, 12.382], [1.56, -0.164, 17.912], [9.339, 2.092, 8.151], [1.422, 2.11, 6.315], [8.844, 5.83, 5.549], [1.598, 0.598, 6.896], [7.504, 8.988, 13.32], [3.4, 10.072, 11.46], [8.358, -0.008, 11.148], [9.036, 8.365, 6.207], [5.525, 10.158, 14.611], [6.899, 2.22, 6.989], [9.913, 3.756, 11.943], [2.257, 0.732, 8.374], [6.9, 6.837, 10.606], [8.553, 9.235, 10.092], [7.51, 6.721, 7.643], [4.508, 1.939, 7.777], [8.569, 0.456, 6.254], [1.079, 7.377, 12.13], [0.538, 8.883, 11.784], [5.689, 4.797, 7.169], [2.241, 6.223, 14.059], [2.621, 10.382, 5.86], [6.006, 6.187, 7.942], [9.541, 4.578, 6.264], [8.461, 1.982, 6.77], [2.738, 3.156, 13.988], [5.927, 6.096, 9.529], [10.023, 8.702, 10.521], [9.264, 9.726, 7.044], [5.113, 0.808, 13.534], [0.851, 6.21, 13.229], [1.624, 3.633, 6.87], [3.752, 0.593, 12.735], [1.9, 9.929, 16.377], [5.227, 0.574, 5.608], [6.055, 6.623, 11.982], [0.638, 4.596, 6.005], [5.206, 2.275, 14.276], [5.017, 7.252, 7.221], [1.776, 9.869, 11.378], [6.555, 8.913, 14.72], [9.304, 4.631, 7.898], [4.519, 5.859, 5.072], [5.155, 7.275, 5.594], [0.322, 10.137, 7.088], [8.347, 6.31, 11.048], [8.505, 0.75, 13.928], [6.736, 7.377, 5.21], [6.433, 0.904, 12.552], [4.384, 8.617, 5.173], [4.37, 9.854, 7.719], [3.443, 9.578, 16.372], [9.794, 3.569, 10.351], [4.149, 3.595, 14.529], [8.979, 3.137, 5.748], [7.561, 5.089, 15.024], [10.008, 3.449, 8.783], [4.054, 8.674, 11.86], [10.308, 2.419, 12.716], [4.053, 2.415, 22.259], [2.394, 6.124, 19.682], [9.296, 1.004, 21.774], [4.055, 1.043, 23.734], [2.306, 3.533, 21.957], [4.033, 2.028, 20.114], [0.554, 2.418, 22.254], [7.612, 2.145, 20.196], [5.675, 0.666, 19.588], [9.09, 4.766, 17.842], [5.802, 1.004, 21.773], [4.051, 6.303, 23.704], [4.901, 4.884, 13.895], [0.467, 7.399, 20.142], [7.612, 8.9, 15.95], [2.308, 8.79, 21.945], [5.86, 6.037, 19.647], [5.995, 2.076, 18.21], [7.554, 3.863, 23.778], [0.459, 4.914, 19.785], [4.05, 3.861, 23.779], [0.557, 7.673, 22.225], [5.802, 5.011, 23.343], [9.302, 3.53, 21.962], [10.083, 6.313, 14.346], [4.059, 9.099, 23.763], [9.306, -0.252, 23.351], [0.403, 8.728, 18.572], [5.801, 3.531, 21.967], [0.556, 3.863, 23.772], [7.556, 7.67, 22.23], [7.566, 3.355, 18.637], [0.553, 6.303, 23.697], [5.799, 6.258, 21.751], [5.855, 9.771, 18.025], [9.276, 6.073, 19.658], [5.811, 8.788, 21.948], [2.306, 6.263, 21.747], [7.55, -0.334, 19.798], [0.889, 8.573, 16.254], [7.551, 1.045, 23.735], [0.558, 9.1, 23.763], [0.555, 1.044, 23.724], [9.298, 0.803, 19.661], [4.058, 7.67, 22.227], [7.551, 6.303, 23.706], [9.371, 4.86, 15.877], [4.12, 4.976, 19.84], [7.62, 4.869, 19.99], [6.048, 7.274, 17.968], [9.298, 6.259, 21.748], [7.56, 9.1, 23.769], [6.061, 4.669, 18.043], [3.942, 6.982, 16.528], [4.184, 7.451, 19.938], [2.305, 5.011, 23.336], [3.834, 10.113, 19.375], [7.551, 2.417, 22.26], [0.55, 2.204, 20.1], [7.589, 8.756, 18.324], [9.303, 5.011, 23.338], [0.465, -0.377, 20.043], [7.577, 7.458, 20.04], [5.808, -0.251, 23.352], [2.309, 1.006, 21.772], [0.604, 3.494, 18.392], [9.306, 8.788, 21.946], [2.309, -0.251, 23.349], [9.166, 3.009, 15.361], [2.235, 0.862, 19.631], [4.241, 8.506, 17.997], [0.756, 4.247, 16.15], [5.657, 5.744, 16.12], [2.182, 2.286, 18.145], [4.235, 6.93, 13.058], [7.91, 6.34, 13.133], [9.327, 2.291, 18.235], [4.23, 3.926, 16.116], [1.124, 0.457, 15.377], [1.956, 6.358, 16.325], [5.865, 7.475, 14.538], [2.24, 4.926, 18.074], [2.189, 7.644, 18.314], [7.164, 8.408, 10.266], [7.567, 2.824, 13.943], [9.345, 7.397, 18.081], [4.088, 3.423, 18.288], [8.46, 4.212, 12.577], [9.29, 9.953, 17.97], [10.254, 9.314, 13.12], [9.669, 9.659, 15.136], [0.851, 2.476, 14.573]]}, "notes_on_the_results": {"known_limit": "Where our DFT code holds a lanthanide's 4f shell in the core, it uses pslibrary's PAW files with an added f projector. That projector was set by agreement with VASP, so a repeat in VASP isn't wholly independent. "}, "run_times": ["melt and quench of 2 cells with the learned potential PET-MAD, 64 runs (164 atoms): 2,118 to 5,476 s each on 4 vCPUs (AMD EPYC, Intel Xeon).", "r²SCAN relaxation in VASP, 128 runs (164 atoms): 1,031 to 5,583 s each on 16 vCPUs (AMD EPYC, Intel Xeon).", "HSE06 single point in VASP, 4 runs (164 atoms): 1,487 to 2,239 s each on 16 vCPUs (AMD EPYC)."]}